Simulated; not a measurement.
{"material": "amorphous P₀.₆Hf₀.₄O₂.₃ on 4H-SiC", "family": "amorphous insulators on GaN and silicon carbide", "design": {"channel": "4H-SiC", "host": "P", "guest": "Hf", "share": 0.4, "nitrogen": 0}, "what": "one periodic stack of amorphous P₀.₆Hf₀.₄O₂.₃ and 4H-SiC(0001), with two interfaces", "formula": "Hf12C120H24O81P18Si120", "method": "Quenched from the melt with the learned potential PET-MAD, and partly relaxed in r²SCAN with the channel's inner planes held. The barriers use this stack's line-up, HSE06 edges for the channel, and dielectric-dependent PBE0 edges for the vibrating glass. The channel is two mirrored halves, whose backs are capped with hydrogen and face each other across a gap.", "check_against_measurements": {"summary": "Barriers for holes were compared with 18 photoemission values from three groups, mostly of simple oxides on GaN. A change of insulator within one group's values was 0.63 eV off, against 1.03 eV for predicting no change, but among the metal oxides alone it was hardly better than predicting no change. Barriers for electrons failed the same check (1.6 eV off, no better than no change), and oxynitrides, the interface's own dipole and the other properties are unchecked.", "properties": {"barrier for holes": {"bar": "missed, with an error in a change of 0.63 eV, where 0.5 was allowed and predicting no change gives 1.03", "least_change_taken_as_resolved": "0.65 eV"}}, "failed": {"barrier for electrons": "an error in a change of 1.63 eV, against a bar of 0.50 and 1.60 for predicting no change"}}, "known_limit": "Against 12 measured cases on GaN and SiC, ten of this method's conduction edges were within about 0.8 eV, as often high as low. MgO's was about 3 eV too low, and that of an oxide of Al and Ti 1.5 eV too high. So a change in the barrier for electrons between insulators was no better than predicting none.", "caveats": ["By our own rule, a cell is partly crystallised if its cations' strongest Bragg peak is over half a perfect crystal's. Glassy ones have 0.15 to 0.4 of it, and some lie between.", "The hybrid's gaps of these glasses can miss those of real films by about 2 eV either way. Silica's is 9.9 eV against a measured 8.9 (Afanas'ev and Stesmans, 2000), and MgO's barriers on GaN are 2.3 eV for holes and 0.1 for electrons, against a measured 1.2 and 2.8 (Supardan and colleagues, 2019)."], "quench_ps": 13.8, "partly_crystallised": false, "strongest_bragg_peak_of_the_cations": 0.222, "barriers_ev": {"electrons": 2.935, "holes": 2.43}, "r2scan_gap_at_one_k_point_ev": 1.736, "largest_force_left_ev_angstrom": 0.072, "structure_from_learned_potential": {"lattice_angstrom": [[9.228, 5.328, 0.0], [-9.228, 5.328, 0.0], [0.0, 0.0, 44.961]], "sites_fractional": [["Si", 1.0, 0.5002, 0.6106], ["Si", 0.1673, 0.8351, 0.6089], ["Si", 0.996, 0.0031, 0.6115], ["Si", 0.1654, 0.3389, 0.6106], ["Si", 0.3409, 0.6691, 0.611], ["Si", 0.3315, 0.1649, 0.6092], ["Si", 0.4947, 0.4942, 0.6077], ["Si", 0.6653, 0.8338, 0.6075], ["Si", 0.4963, 0.0033, 0.6093], ["Si", 0.6657, 0.3363, 0.6112], ["Si", 0.8292, 0.6653, 0.6113], ["Si", 0.8366, 0.1737, 0.6116], ["C", 0.171, 0.6689, 0.5974], ["C", 0.3312, 0.0004, 0.5943], ["C", 0.1651, 0.1678, 0.5973], ["C", 0.3329, 0.5028, 0.5953], ["C", 0.4994, 0.8373, 0.5957], ["C", 0.4974, 0.329, 0.5949], ["C", 0.6645, 0.6657, 0.5951], ["C", 0.8324, 0.0025, 0.5964], ["C", 0.6657, 0.1683, 0.5974], ["C", 0.8332, 0.5019, 0.5963], ["C", 0.998, 0.8347, 0.5977], ["C", 0.9995, 0.3354, 0.5948], ["Si", 0.1677, 0.6666, 0.5542], ["Si", 0.3332, 0.0003, 0.5529], ["Si", 0.166, 0.1668, 0.5543], ["Si", 0.3326, 0.5008, 0.5535], ["Si", 0.4993, 0.8339, 0.5534], ["Si", 0.4995, 0.332, 0.5533], ["Si", 0.6666, 0.6662, 0.5534], ["Si", 0.8338, 0.0011, 0.5539], ["Si", 0.6669, 0.1674, 0.5544], ["Si", 0.833, 0.5, 0.5542], ["Si", 0.9993, 0.8335, 0.5543], ["Si", 0.9996, 0.3336, 0.5538], ["C", 0.1667, 0.5, 0.5396], ["C", 0.3333, 0.8333, 0.5396], ["C", 0.1667, 1.0, 0.5396], ["C", 0.3333, 0.3333, 0.5396], ["C", 0.5, 0.6667, 0.5396], ["C", 0.5, 0.1667, 0.5396], ["C", 0.6667, 0.5, 0.5396], ["C", 0.8333, 0.8333, 0.5396], ["C", 0.6667, 1.0, 0.5396], ["C", 0.8333, 0.3333, 0.5396], ["C", 0.0, 0.6667, 0.5396], ["C", 0.0, 0.1667, 0.5396], ["Si", 0.1667, 0.5, 0.4975], ["Si", 0.3333, 0.8333, 0.4975], ["Si", 0.1667, 1.0, 0.4975], ["Si", 0.3333, 0.3333, 0.4975], ["Si", 0.5, 0.6667, 0.4975], ["Si", 0.5, 0.1667, 0.4975], ["Si", 0.6667, 0.5, 0.4975], ["Si", 0.8333, 0.8333, 0.4975], ["Si", 0.6667, 1.0, 0.4975], ["Si", 0.8333, 0.3333, 0.4975], ["Si", 0.0, 0.6667, 0.4975], ["Si", 0.0, 0.1667, 0.4975], ["C", 0.1667, 0.6667, 0.4835], ["C", 0.3333, 0.0, 0.4835], ["C", 0.1667, 0.1667, 0.4835], ["C", 0.3333, 0.5, 0.4835], ["C", 0.5, 0.8333, 0.4835], ["C", 0.5, 0.3333, 0.4835], ["C", 0.6667, 0.6667, 0.4835], ["C", 0.8333, 0.0, 0.4835], ["C", 0.6667, 0.1667, 0.4835], ["C", 0.8333, 0.5, 0.4835], ["C", 0.0, 0.8333, 0.4835], ["C", 0.0, 0.3333, 0.4835], ["Si", 0.1667, 0.6667, 0.4415], ["Si", 0.3333, 0.0, 0.4415], ["Si", 0.1667, 0.1667, 0.4415], ["Si", 0.3333, 0.5, 0.4415], ["Si", 0.5, 0.8333, 0.4415], ["Si", 0.5, 0.3333, 0.4415], ["Si", 0.6667, 0.6667, 0.4415], ["Si", 0.8333, 0.0, 0.4415], ["Si", 0.6667, 0.1667, 0.4415], ["Si", 0.8333, 0.5, 0.4415], ["Si", 0.0, 0.8333, 0.4415], ["Si", 0.0, 0.3333, 0.4415], ["C", 1.0, 0.5, 0.4276], ["C", 0.1667, 0.8333, 0.4276], ["C", 0.0, 0.0, 0.4276], ["C", 0.1667, 0.3333, 0.4276], ["C", 0.3333, 0.6667, 0.4276], ["C", 0.3333, 0.1667, 0.4276], ["C", 0.5, 0.5, 0.4276], ["C", 0.6667, 0.8333, 0.4276], ["C", 0.5, 1.0, 0.4276], ["C", 0.6667, 0.3333, 0.4276], ["C", 0.8333, 0.6667, 0.4276], ["C", 0.8333, 0.1667, 0.4276], ["Si", 1.0, 0.5, 0.3855], ["Si", 0.1667, 0.8333, 0.3855], ["Si", 0.0, 0.0, 0.3855], ["Si", 0.1667, 0.3333, 0.3855], ["Si", 0.3333, 0.6667, 0.3855], ["Si", 0.3333, 0.1667, 0.3855], ["Si", 0.5, 0.5, 0.3855], ["Si", 0.6667, 0.8333, 0.3855], ["Si", 0.5, 1.0, 0.3855], ["Si", 0.6667, 0.3333, 0.3855], ["Si", 0.8333, 0.6667, 0.3855], ["Si", 0.8333, 0.1667, 0.3855], ["C", 0.1667, 0.6667, 0.3715], ["C", 0.3333, 0.0, 0.3715], ["C", 0.1667, 0.1667, 0.3715], ["C", 0.3333, 0.5, 0.3715], ["C", 0.5, 0.8333, 0.3715], ["C", 0.5, 0.3333, 0.3715], ["C", 0.6667, 0.6667, 0.3715], ["C", 0.8333, 0.0, 0.3715], ["C", 0.6667, 0.1667, 0.3715], ["C", 0.8333, 0.5, 0.3715], ["C", 0.0, 0.8333, 0.3715], ["C", 0.0, 0.3333, 0.3715], ["H", 0.1667, 0.6667, 0.3477], ["H", 0.3333, 0.0, 0.3477], ["H", 0.1667, 0.1667, 0.3477], ["H", 0.3333, 0.5, 0.3477], ["H", 0.5, 0.8333, 0.3477], ["H", 0.5, 0.3333, 0.3477], ["H", 0.6667, 0.6667, 0.3477], ["H", 0.8333, 0.0, 0.3477], ["H", 0.6667, 0.1667, 0.3477], ["H", 0.8333, 0.5, 0.3477], ["H", 0.0, 0.8333, 0.3477], ["H", 0.0, 0.3333, 0.3477], ["Si", 0.9955, 0.5033, 0.9998], ["Si", 0.1648, 0.8364, 0.9991], ["Si", 0.9932, 0.9999, 0.0001], ["Si", 0.1673, 0.3376, 0.0025], ["Si", 0.3329, 0.6685, 0.0001], ["Si", 0.3298, 0.1778, 0.9991], ["Si", 0.5059, 0.5062, 0.0026], ["Si", 0.6656, 0.8333, 0.9992], ["Si", 0.5053, 0.0121, 0.9984], ["Si", 0.667, 0.3342, 0.0014], ["Si", 0.8318, 0.6724, 0.9997], ["Si", 0.836, 0.168, 0.0036], ["C", 0.1654, 0.6693, 0.0129], ["C", 0.3339, 0.0075, 0.0111], ["C", 0.1624, 0.1674, 0.0142], ["C", 0.3347, 0.5033, 0.015], ["C", 0.4999, 0.8399, 0.0121], ["C", 0.4995, 0.3344, 0.0142], ["C", 0.6691, 0.6727, 0.0156], ["C", 0.8294, 0.9977, 0.0152], ["C", 0.6681, 0.1697, 0.0152], ["C", 0.8311, 0.5037, 0.0137], ["C", 0.0007, 0.8368, 0.0138], ["C", 0.0021, 0.3404, 0.0147], ["Si", 0.1661, 0.667, 0.0556], ["Si", 0.3334, 0.0015, 0.0551], ["Si", 0.166, 0.1662, 0.0562], ["Si", 0.3335, 0.5008, 0.0566], ["Si", 0.5005, 0.835, 0.0553], ["Si", 0.4997, 0.333, 0.0563], ["Si", 0.6676, 0.6683, 0.0566], ["Si", 0.8322, 0.9984, 0.0565], ["Si", 0.6662, 0.1665, 0.0566], ["Si", 0.8329, 0.5008, 0.056], ["Si", 0.0001, 0.8339, 0.0558], ["Si", 0.0007, 0.3353, 0.0566], ["C", 0.1667, 0.5, 0.0699], ["C", 0.3333, 0.8333, 0.0699], ["C", 0.1667, 1.0, 0.0699], ["C", 0.3333, 0.3333, 0.0699], ["C", 0.5, 0.6667, 0.0699], ["C", 0.5, 0.1667, 0.0699], ["C", 0.6667, 0.5, 0.0699], ["C", 0.8333, 0.8333, 0.0699], ["C", 0.6667, 1.0, 0.0699], ["C", 0.8333, 0.3333, 0.0699], ["C", 0.0, 0.6667, 0.0699], ["C", 0.0, 0.1667, 0.0699], ["Si", 0.1667, 0.5, 0.112], ["Si", 0.3333, 0.8333, 0.112], ["Si", 0.1667, 1.0, 0.112], ["Si", 0.3333, 0.3333, 0.112], ["Si", 0.5, 0.6667, 0.112], ["Si", 0.5, 0.1667, 0.112], ["Si", 0.6667, 0.5, 0.112], ["Si", 0.8333, 0.8333, 0.112], ["Si", 0.6667, 1.0, 0.112], ["Si", 0.8333, 0.3333, 0.112], ["Si", 0.0, 0.6667, 0.112], ["Si", 0.0, 0.1667, 0.112], ["C", 0.1667, 0.6667, 0.126], ["C", 0.3333, 0.0, 0.126], ["C", 0.1667, 0.1667, 0.126], ["C", 0.3333, 0.5, 0.126], ["C", 0.5, 0.8333, 0.126], ["C", 0.5, 0.3333, 0.126], ["C", 0.6667, 0.6667, 0.126], ["C", 0.8333, 0.0, 0.126], ["C", 0.6667, 0.1667, 0.126], ["C", 0.8333, 0.5, 0.126], ["C", 0.0, 0.8333, 0.126], ["C", 0.0, 0.3333, 0.126], ["Si", 0.1667, 0.6667, 0.168], ["Si", 0.3333, 0.0, 0.168], ["Si", 0.1667, 0.1667, 0.168], ["Si", 0.3333, 0.5, 0.168], ["Si", 0.5, 0.8333, 0.168], ["Si", 0.5, 0.3333, 0.168], ["Si", 0.6667, 0.6667, 0.168], ["Si", 0.8333, 0.0, 0.168], ["Si", 0.6667, 0.1667, 0.168], ["Si", 0.8333, 0.5, 0.168], ["Si", 0.0, 0.8333, 0.168], ["Si", 0.0, 0.3333, 0.168], ["C", 1.0, 0.5, 0.1819], ["C", 0.1667, 0.8333, 0.1819], ["C", 0.0, 0.0, 0.1819], ["C", 0.1667, 0.3333, 0.1819], ["C", 0.3333, 0.6667, 0.1819], ["C", 0.3333, 0.1667, 0.1819], ["C", 0.5, 0.5, 0.1819], ["C", 0.6667, 0.8333, 0.1819], ["C", 0.5, 1.0, 0.1819], ["C", 0.6667, 0.3333, 0.1819], ["C", 0.8333, 0.6667, 0.1819], ["C", 0.8333, 0.1667, 0.1819], ["Si", 1.0, 0.5, 0.224], ["Si", 0.1667, 0.8333, 0.224], ["Si", 0.0, 0.0, 0.224], ["Si", 0.1667, 0.3333, 0.224], ["Si", 0.3333, 0.6667, 0.224], ["Si", 0.3333, 0.1667, 0.224], ["Si", 0.5, 0.5, 0.224], ["Si", 0.6667, 0.8333, 0.224], ["Si", 0.5, 1.0, 0.224], ["Si", 0.6667, 0.3333, 0.224], ["Si", 0.8333, 0.6667, 0.224], ["Si", 0.8333, 0.1667, 0.224], ["C", 0.1667, 0.6667, 0.238], ["C", 0.3333, 0.0, 0.238], ["C", 0.1667, 0.1667, 0.238], ["C", 0.3333, 0.5, 0.238], ["C", 0.5, 0.8333, 0.238], ["C", 0.5, 0.3333, 0.238], ["C", 0.6667, 0.6667, 0.238], ["C", 0.8333, 0.0, 0.238], ["C", 0.6667, 0.1667, 0.238], ["C", 0.8333, 0.5, 0.238], ["C", 0.0, 0.8333, 0.238], ["C", 0.0, 0.3333, 0.238], ["H", 0.1667, 0.6667, 0.2618], ["H", 0.3333, 0.0, 0.2618], ["H", 0.1667, 0.1667, 0.2618], ["H", 0.3333, 0.5, 0.2618], ["H", 0.5, 0.8333, 0.2618], ["H", 0.5, 0.3333, 0.2618], ["H", 0.6667, 0.6667, 0.2618], ["H", 0.8333, 0.0, 0.2618], ["H", 0.6667, 0.1667, 0.2618], ["H", 0.8333, 0.5, 0.2618], ["H", 0.0, 0.8333, 0.2618], ["H", 0.0, 0.3333, 0.2618], ["O", 0.0074, 0.5019, 0.6461], ["O", 0.5257, 0.0511, 0.9613], ["Hf", 0.9389, 0.4852, 0.7398], ["O", 0.2541, 0.439, 0.8436], ["P", 0.3241, 0.9949, 0.66], ["O", 0.3238, 0.2059, 0.8123], ["P", 0.5855, 0.7197, 0.8804], ["O", 0.6666, 0.3178, 0.9649], ["O", 0.0256, 0.9307, 0.8108], ["Hf", 0.478, 0.6362, 0.9395], ["Hf", 0.677, 0.2962, 0.8789], ["P", 0.6826, 0.9687, 0.7081], ["O", 0.3955, 0.0083, 0.8132], ["O", 0.0868, 0.2472, 0.7877], ["O", 0.8417, 0.0026, 0.9084], ["O", 0.6522, 0.827, 0.6442], ["O", 0.4728, 0.7291, 0.8999], ["Hf", 0.8332, 0.0596, 0.8582], ["O", 0.3106, 0.9828, 0.6931], ["O", 0.7361, 0.1925, 0.9242], ["O", 0.0307, 0.3986, 0.9202], ["O", 0.7187, 0.1493, 0.8677], ["O", 0.4866, 0.2017, 0.853], ["O", 0.2257, 0.0127, 0.8505], ["P", 0.1585, 0.8262, 0.9274], ["O", 0.6565, 0.3494, 0.647], ["O", 0.2745, 0.8969, 0.7637], ["O", 0.7989, 0.9387, 0.6916], ["O", 0.8099, 0.6586, 0.6475], ["O", 0.4439, 0.5753, 0.8042], ["O", 0.3555, 0.4208, 0.9246], ["O", 0.1902, 0.8586, 0.646], ["O", 0.6046, 0.4342, 0.712], ["O", 0.4632, 0.9993, 0.6467], ["Hf", 0.8516, 0.837, 0.9335], ["O", 0.2021, 0.0921, 0.747], ["O", 0.0943, 0.5397, 0.863], ["Hf", 0.9786, 0.6012, 0.8319], ["O", 0.7088, 0.1156, 0.7086], ["O", 0.6648, 0.897, 0.7386], ["O", 0.1342, 0.1807, 0.9221], ["O", 0.5108, 0.5822, 0.8593], ["O", 0.8515, 0.1686, 0.9686], ["O", 0.896, 0.394, 0.7029], ["P", 0.3171, 0.8579, 0.7925], ["O", 0.5561, 0.6433, 0.6852], ["O", 0.8517, 0.1901, 0.647], ["P", 0.9542, 0.2566, 0.795], ["O", 0.4835, 0.4723, 0.6431], ["O", 0.3402, 0.6606, 0.964], ["O", 0.7559, 0.4721, 0.7568], ["O", 0.9797, 0.0042, 0.6484], ["O", 0.1605, 0.8328, 0.9628], ["O", 0.5194, 0.5167, 0.9674], ["O", 0.532, 0.2251, 0.9175], ["O", 0.971, 0.9953, 0.964], ["O", 0.975, 0.5022, 0.9633], ["Hf", 0.9397, 0.1846, 0.9305], ["O", 0.3869, 0.6643, 0.7395], ["O", 0.8765, 0.2974, 0.7732], ["P", 0.3661, 0.1167, 0.8309], ["O", 0.9924, 1.0, 0.8617], ["O", 0.4442, 0.8322, 0.7893], ["P", 0.6153, 0.46, 0.7457], ["O", 0.1856, 0.7476, 0.8104], ["P", 0.9656, 0.0231, 0.6825], ["Hf", 0.6415, 0.5034, 0.6696], ["O", 0.0276, 0.841, 0.9181], ["Hf", 0.2756, 0.2578, 0.7696], ["P", 0.8949, 0.8068, 0.7885], ["O", 0.8571, 0.128, 0.8155], ["O", 0.1658, 0.3519, 0.6457], ["P", 0.2468, 0.5206, 0.7331], ["O", 0.0201, 0.2692, 0.8669], ["O", 0.0184, 0.3987, 0.8191], ["Hf", 0.0107, 0.3528, 0.6734], ["O", 0.8845, 0.6677, 0.8015], ["O", 0.6589, 0.8141, 0.9622], ["O", 0.2989, 0.922, 0.9145], ["O", 0.3214, 0.2125, 0.962], ["O", 0.04, 0.6881, 0.728], ["O", 0.3254, 0.1327, 0.6468], ["O", 0.384, 0.7157, 0.844], ["P", 0.0578, 0.9272, 0.8446], ["O", 0.7588, 0.8144, 0.7943], ["O", 0.841, 0.4718, 0.913], ["P", 0.5269, 0.7426, 0.6668], ["P", 0.3992, 0.5929, 0.8349], ["O", 0.282, 0.4013, 0.7412], ["P", 0.6124, 0.1921, 0.9412], ["P", 0.0976, 0.4109, 0.8503], ["O", 0.6135, 0.6004, 0.7526], ["P", 0.9792, 0.5041, 0.9281], ["O", 0.9592, 0.8492, 0.7585], ["O", 0.0261, 0.9381, 0.6974], ["O", 0.3827, 0.6846, 0.6487], ["O", 0.1914, 0.5019, 0.7016], ["O", 0.5375, 0.8625, 0.6889], ["O", 0.834, 0.6901, 0.964], ["Hf", 0.1417, 0.8989, 0.7283], ["O", 0.0067, 0.7739, 0.8556], ["O", 0.1323, 0.5109, 0.7556], ["O", 0.1091, 0.6592, 0.9212], ["O", 0.4902, 0.3366, 0.7626], ["Hf", 0.554, 0.7394, 0.768], ["O", 0.8004, 0.4538, 0.8512], ["O", 0.6725, 0.6898, 0.9052], ["P", 0.2544, 0.2861, 0.9418], ["O", 0.1681, 0.3298, 0.9653], ["O", 0.0266, 0.1759, 0.6928], ["O", 0.6801, 0.848, 0.8611]]}, "structure_after_r2scan": {"lattice_angstrom": [[9.228, 5.328, 0.0], [-9.228, 5.328, 0.0], [0.0, 0.0, 44.961]], "sites_fractional": [["Si", 0.0015, 0.4961, 0.6106], ["Si", 0.1677, 0.8316, 0.6084], ["Si", 0.9968, 0.9981, 0.611], ["Si", 0.1676, 0.3344, 0.6095], ["Si", 0.3417, 0.6654, 0.6107], ["Si", 0.3325, 0.1615, 0.609], ["Si", 0.4962, 0.4911, 0.6073], ["Si", 0.6659, 0.8302, 0.6072], ["Si", 0.4972, 0.9995, 0.6087], ["Si", 0.6668, 0.3328, 0.6103], ["Si", 0.8301, 0.6619, 0.6105], ["Si", 0.8379, 0.1692, 0.6111], ["C", 0.1714, 0.6657, 0.5974], ["C", 0.3321, 0.9974, 0.594], ["C", 0.1657, 0.1633, 0.597], ["C", 0.3343, 0.4999, 0.5949], ["C", 0.5002, 0.8341, 0.5955], ["C", 0.4981, 0.3259, 0.5945], ["C", 0.6653, 0.6631, 0.5948], ["C", 0.8332, 0.9987, 0.5962], ["C", 0.6669, 0.1649, 0.5971], ["C", 0.8349, 0.4988, 0.596], ["C", 0.9989, 0.8314, 0.5972], ["C", 0.0007, 0.332, 0.5946], ["Si", 0.1679, 0.666, 0.5542], ["Si", 0.3333, 0.9999, 0.5528], ["Si", 0.1662, 0.1658, 0.5542], ["Si", 0.333, 0.5004, 0.5534], ["Si", 0.4994, 0.8333, 0.5534], ["Si", 0.4994, 0.3314, 0.5532], ["Si", 0.6666, 0.6658, 0.5533], ["Si", 0.8339, 0.0004, 0.5539], ["Si", 0.667, 0.1667, 0.5543], ["Si", 0.8335, 0.4995, 0.5541], ["Si", 0.9994, 0.8329, 0.5542], ["Si", 0.9997, 0.3331, 0.5537], ["C", 0.1667, 0.5, 0.5396], ["C", 0.3333, 0.8333, 0.5396], ["C", 0.1667, 1.0, 0.5396], ["C", 0.3333, 0.3333, 0.5396], ["C", 0.5, 0.6667, 0.5396], ["C", 0.5, 0.1667, 0.5396], ["C", 0.6667, 0.5, 0.5396], ["C", 0.8333, 0.8333, 0.5396], ["C", 0.6667, 1.0, 0.5396], ["C", 0.8333, 0.3333, 0.5396], ["C", 0.0, 0.6667, 0.5396], ["C", 0.0, 0.1667, 0.5396], ["Si", 0.1667, 0.5, 0.4975], ["Si", 0.3333, 0.8333, 0.4975], ["Si", 0.1667, 1.0, 0.4975], ["Si", 0.3333, 0.3333, 0.4975], ["Si", 0.5, 0.6667, 0.4975], ["Si", 0.5, 0.1667, 0.4975], ["Si", 0.6667, 0.5, 0.4975], ["Si", 0.8333, 0.8333, 0.4975], ["Si", 0.6667, 1.0, 0.4975], ["Si", 0.8333, 0.3333, 0.4975], ["Si", 0.0, 0.6667, 0.4975], ["Si", 0.0, 0.1667, 0.4975], ["C", 0.1667, 0.6667, 0.4835], ["C", 0.3333, 0.0, 0.4835], ["C", 0.1667, 0.1667, 0.4835], ["C", 0.3333, 0.5, 0.4835], ["C", 0.5, 0.8333, 0.4835], ["C", 0.5, 0.3333, 0.4835], ["C", 0.6667, 0.6667, 0.4835], ["C", 0.8333, 0.0, 0.4835], ["C", 0.6667, 0.1667, 0.4835], ["C", 0.8333, 0.5, 0.4835], ["C", 0.0, 0.8333, 0.4835], ["C", 0.0, 0.3333, 0.4835], ["Si", 0.1667, 0.6667, 0.4415], ["Si", 0.3333, 0.0, 0.4415], ["Si", 0.1667, 0.1667, 0.4415], ["Si", 0.3333, 0.5, 0.4415], ["Si", 0.5, 0.8333, 0.4415], ["Si", 0.5, 0.3333, 0.4415], ["Si", 0.6667, 0.6667, 0.4415], ["Si", 0.8333, 0.0, 0.4415], ["Si", 0.6667, 0.1667, 0.4415], ["Si", 0.8333, 0.5, 0.4415], ["Si", 0.0, 0.8333, 0.4415], ["Si", 0.0, 0.3333, 0.4415], ["C", 1.0, 0.5, 0.4276], ["C", 0.1667, 0.8333, 0.4276], ["C", 0.0, 0.0, 0.4276], ["C", 0.1667, 0.3333, 0.4276], ["C", 0.3333, 0.6667, 0.4276], ["C", 0.3333, 0.1667, 0.4276], ["C", 0.5, 0.5, 0.4276], ["C", 0.6667, 0.8333, 0.4276], ["C", 0.5, 1.0, 0.4276], ["C", 0.6667, 0.3333, 0.4276], ["C", 0.8333, 0.6667, 0.4276], ["C", 0.8333, 0.1667, 0.4276], ["Si", 1.0, 0.5, 0.3855], ["Si", 0.1667, 0.8333, 0.3855], ["Si", 0.0, 0.0, 0.3855], ["Si", 0.1667, 0.3333, 0.3855], ["Si", 0.3333, 0.6667, 0.3855], ["Si", 0.3333, 0.1667, 0.3855], ["Si", 0.5, 0.5, 0.3855], ["Si", 0.6667, 0.8333, 0.3855], ["Si", 0.5, 1.0, 0.3855], ["Si", 0.6667, 0.3333, 0.3855], ["Si", 0.8333, 0.6667, 0.3855], ["Si", 0.8333, 0.1667, 0.3855], ["C", 0.1667, 0.6667, 0.3715], ["C", 0.3333, 0.0, 0.3715], ["C", 0.1667, 0.1667, 0.3715], ["C", 0.3333, 0.5, 0.3715], ["C", 0.5, 0.8333, 0.3715], ["C", 0.5, 0.3333, 0.3715], ["C", 0.6667, 0.6667, 0.3715], ["C", 0.8333, 0.0, 0.3715], ["C", 0.6667, 0.1667, 0.3715], ["C", 0.8333, 0.5, 0.3715], ["C", 0.0, 0.8333, 0.3715], ["C", 0.0, 0.3333, 0.3715], ["H", 0.1667, 0.6667, 0.3477], ["H", 0.3333, 0.0, 0.3477], ["H", 0.1667, 0.1667, 0.3477], ["H", 0.3333, 0.5, 0.3477], ["H", 0.5, 0.8333, 0.3477], ["H", 0.5, 0.3333, 0.3477], ["H", 0.6667, 0.6667, 0.3477], ["H", 0.8333, 0.0, 0.3477], ["H", 0.6667, 0.1667, 0.3477], ["H", 0.8333, 0.5, 0.3477], ["H", 0.0, 0.8333, 0.3477], ["H", 0.0, 0.3333, 0.3477], ["Si", 0.9958, 0.5007, 0.9997], ["Si", 0.1652, 0.834, 0.9988], ["Si", 0.9934, 0.9988, 0.9997], ["Si", 0.1669, 0.3352, 0.0021], ["Si", 0.3328, 0.6664, 0.9996], ["Si", 0.3303, 0.1758, 0.999], ["Si", 0.5061, 0.5043, 0.0021], ["Si", 0.6658, 0.8316, 0.9988], ["Si", 0.5047, 0.0096, 0.9983], ["Si", 0.6668, 0.3319, 0.0008], ["Si", 0.832, 0.6696, 0.9997], ["Si", 0.8351, 0.1663, 0.003], ["C", 0.1655, 0.6674, 0.0127], ["C", 0.3335, 0.0054, 0.0109], ["C", 0.1627, 0.1659, 0.014], ["C", 0.3344, 0.5012, 0.0146], ["C", 0.4997, 0.8379, 0.0118], ["C", 0.5001, 0.333, 0.014], ["C", 0.669, 0.6708, 0.0153], ["C", 0.8296, 0.9968, 0.0149], ["C", 0.6677, 0.1679, 0.0149], ["C", 0.8311, 0.5012, 0.0135], ["C", 0.0014, 0.8355, 0.0134], ["C", 0.0017, 0.3381, 0.0145], ["Si", 0.1661, 0.6665, 0.0555], ["Si", 0.3333, 0.0013, 0.055], ["Si", 0.1658, 0.1658, 0.0561], ["Si", 0.3334, 0.5003, 0.0563], ["Si", 0.5005, 0.8347, 0.0552], ["Si", 0.4999, 0.3328, 0.0561], ["Si", 0.6676, 0.668, 0.0564], ["Si", 0.832, 0.9981, 0.0563], ["Si", 0.6663, 0.1662, 0.0565], ["Si", 0.8327, 0.5002, 0.0558], ["Si", 0.0001, 0.8338, 0.0556], ["Si", 0.0007, 0.3348, 0.0564], ["C", 0.1667, 0.5, 0.0699], ["C", 0.3333, 0.8333, 0.0699], ["C", 0.1667, 1.0, 0.0699], ["C", 0.3333, 0.3333, 0.0699], ["C", 0.5, 0.6667, 0.0699], ["C", 0.5, 0.1667, 0.0699], ["C", 0.6667, 0.5, 0.0699], ["C", 0.8333, 0.8333, 0.0699], ["C", 0.6667, 1.0, 0.0699], ["C", 0.8333, 0.3333, 0.0699], ["C", 0.0, 0.6667, 0.0699], ["C", 0.0, 0.1667, 0.0699], ["Si", 0.1667, 0.5, 0.112], ["Si", 0.3333, 0.8333, 0.112], ["Si", 0.1667, 1.0, 0.112], ["Si", 0.3333, 0.3333, 0.112], ["Si", 0.5, 0.6667, 0.112], ["Si", 0.5, 0.1667, 0.112], ["Si", 0.6667, 0.5, 0.112], ["Si", 0.8333, 0.8333, 0.112], ["Si", 0.6667, 1.0, 0.112], ["Si", 0.8333, 0.3333, 0.112], ["Si", 0.0, 0.6667, 0.112], ["Si", 0.0, 0.1667, 0.112], ["C", 0.1667, 0.6667, 0.126], ["C", 0.3333, 0.0, 0.126], ["C", 0.1667, 0.1667, 0.126], ["C", 0.3333, 0.5, 0.126], ["C", 0.5, 0.8333, 0.126], ["C", 0.5, 0.3333, 0.126], ["C", 0.6667, 0.6667, 0.126], ["C", 0.8333, 0.0, 0.126], ["C", 0.6667, 0.1667, 0.126], ["C", 0.8333, 0.5, 0.126], ["C", 0.0, 0.8333, 0.126], ["C", 0.0, 0.3333, 0.126], ["Si", 0.1667, 0.6667, 0.168], ["Si", 0.3333, 0.0, 0.168], ["Si", 0.1667, 0.1667, 0.168], ["Si", 0.3333, 0.5, 0.168], ["Si", 0.5, 0.8333, 0.168], ["Si", 0.5, 0.3333, 0.168], ["Si", 0.6667, 0.6667, 0.168], ["Si", 0.8333, 0.0, 0.168], ["Si", 0.6667, 0.1667, 0.168], ["Si", 0.8333, 0.5, 0.168], ["Si", 0.0, 0.8333, 0.168], ["Si", 0.0, 0.3333, 0.168], ["C", 1.0, 0.5, 0.1819], ["C", 0.1667, 0.8333, 0.1819], ["C", 0.0, 0.0, 0.1819], ["C", 0.1667, 0.3333, 0.1819], ["C", 0.3333, 0.6667, 0.1819], ["C", 0.3333, 0.1667, 0.1819], ["C", 0.5, 0.5, 0.1819], ["C", 0.6667, 0.8333, 0.1819], ["C", 0.5, 1.0, 0.1819], ["C", 0.6667, 0.3333, 0.1819], ["C", 0.8333, 0.6667, 0.1819], ["C", 0.8333, 0.1667, 0.1819], ["Si", 1.0, 0.5, 0.224], ["Si", 0.1667, 0.8333, 0.224], ["Si", 0.0, 0.0, 0.224], ["Si", 0.1667, 0.3333, 0.224], ["Si", 0.3333, 0.6667, 0.224], ["Si", 0.3333, 0.1667, 0.224], ["Si", 0.5, 0.5, 0.224], ["Si", 0.6667, 0.8333, 0.224], ["Si", 0.5, 1.0, 0.224], ["Si", 0.6667, 0.3333, 0.224], ["Si", 0.8333, 0.6667, 0.224], ["Si", 0.8333, 0.1667, 0.224], ["C", 0.1667, 0.6667, 0.238], ["C", 0.3333, 0.0, 0.238], ["C", 0.1667, 0.1667, 0.238], ["C", 0.3333, 0.5, 0.238], ["C", 0.5, 0.8333, 0.238], ["C", 0.5, 0.3333, 0.238], ["C", 0.6667, 0.6667, 0.238], ["C", 0.8333, 0.0, 0.238], ["C", 0.6667, 0.1667, 0.238], ["C", 0.8333, 0.5, 0.238], ["C", 0.0, 0.8333, 0.238], ["C", 0.0, 0.3333, 0.238], ["H", 0.1667, 0.6667, 0.2618], ["H", 0.3333, 0.0, 0.2618], ["H", 0.1667, 0.1667, 0.2618], ["H", 0.3333, 0.5, 0.2618], ["H", 0.5, 0.8333, 0.2618], ["H", 0.5, 0.3333, 0.2618], ["H", 0.6667, 0.6667, 0.2618], ["H", 0.8333, 0.0, 0.2618], ["H", 0.6667, 0.1667, 0.2618], ["H", 0.8333, 0.5, 0.2618], ["H", 0.0, 0.8333, 0.2618], ["H", 0.0, 0.3333, 0.2618], ["O", 0.011, 0.4913, 0.6461], ["O", 0.5239, 0.0458, 0.961], ["Hf", 0.9569, 0.4649, 0.7401], ["O", 0.2691, 0.4158, 0.8445], ["P", 0.3254, 0.9883, 0.6595], ["O", 0.3473, 0.1798, 0.81], ["P", 0.5931, 0.7051, 0.8801], ["O", 0.6663, 0.3129, 0.9641], ["O", 0.0374, 0.9035, 0.8111], ["Hf", 0.4792, 0.6341, 0.9395], ["Hf", 0.6844, 0.274, 0.879], ["P", 0.6888, 0.9509, 0.7096], ["O", 0.3988, 0.9709, 0.8132], ["O", 0.1122, 0.2325, 0.7887], ["O", 0.8491, 0.9952, 0.9078], ["O", 0.6525, 0.8215, 0.6439], ["O", 0.4763, 0.7135, 0.8982], ["Hf", 0.8481, 0.0414, 0.859], ["O", 0.3131, 0.9732, 0.6926], ["O", 0.7309, 0.1811, 0.923], ["O", 0.0278, 0.3875, 0.9199], ["O", 0.7393, 0.1376, 0.8671], ["O", 0.5015, 0.1707, 0.8515], ["O", 0.2371, 0.9965, 0.8499], ["P", 0.1598, 0.8169, 0.9272], ["O", 0.6587, 0.3443, 0.6461], ["O", 0.2808, 0.8703, 0.7626], ["O", 0.8031, 0.9273, 0.6906], ["O", 0.8114, 0.6529, 0.6466], ["O", 0.455, 0.5435, 0.8042], ["O", 0.3556, 0.4177, 0.9243], ["O", 0.1908, 0.8542, 0.6455], ["O", 0.6323, 0.4293, 0.7109], ["O", 0.4634, 0.9921, 0.6461], ["Hf", 0.8548, 0.8296, 0.9337], ["O", 0.203, 0.0655, 0.7476], ["O", 0.1117, 0.5203, 0.8638], ["Hf", 0.9909, 0.5752, 0.8322], ["O", 0.7136, 0.0967, 0.7124], ["O", 0.6754, 0.8685, 0.7384], ["O", 0.1385, 0.1756, 0.9217], ["O", 0.5261, 0.5656, 0.8595], ["O", 0.8481, 0.1657, 0.9679], ["O", 0.907, 0.3714, 0.7038], ["P", 0.3222, 0.8264, 0.791], ["O", 0.5605, 0.6354, 0.6845], ["O", 0.8567, 0.182, 0.6465], ["P", 0.9768, 0.2368, 0.7959], ["O", 0.4884, 0.4689, 0.6425], ["O", 0.3402, 0.6572, 0.9635], ["O", 0.7703, 0.4448, 0.7568], ["O", 0.9818, 0.9904, 0.6481], ["O", 0.1624, 0.8271, 0.9623], ["O", 0.5206, 0.5144, 0.9668], ["O", 0.5299, 0.2161, 0.9168], ["O", 0.9717, 0.9949, 0.9634], ["O", 0.9762, 0.4959, 0.9632], ["Hf", 0.9429, 0.1754, 0.931], ["O", 0.4073, 0.6332, 0.7379], ["O", 0.9, 0.276, 0.7736], ["P", 0.3789, 0.0874, 0.8299], ["O", 0.9981, 0.9689, 0.8619], ["O", 0.448, 0.7998, 0.787], ["P", 0.6325, 0.436, 0.7449], ["O", 0.189, 0.712, 0.808], ["P", 0.9702, 0.0075, 0.6823], ["Hf", 0.6469, 0.4981, 0.6688], ["O", 0.0291, 0.8318, 0.9177], ["Hf", 0.2926, 0.2355, 0.7685], ["P", 0.9051, 0.7795, 0.7894], ["O", 0.88, 0.106, 0.8159], ["O", 0.1727, 0.3439, 0.6447], ["P", 0.2625, 0.4946, 0.7315], ["O", 0.0363, 0.2486, 0.8681], ["O", 0.0359, 0.377, 0.8202], ["Hf", 0.0198, 0.3408, 0.6723], ["O", 0.8927, 0.6398, 0.8025], ["O", 0.6605, 0.812, 0.9617], ["O", 0.2987, 0.9101, 0.9133], ["O", 0.3238, 0.2108, 0.9619], ["O", 0.0501, 0.6652, 0.7258], ["O", 0.3276, 0.1269, 0.6466], ["O", 0.3956, 0.6921, 0.8417], ["P", 0.0697, 0.9019, 0.845], ["O", 0.7703, 0.79, 0.7946], ["O", 0.8421, 0.4642, 0.913], ["P", 0.5294, 0.7353, 0.6667], ["P", 0.4121, 0.5679, 0.8346], ["O", 0.2896, 0.3688, 0.7383], ["P", 0.61, 0.1856, 0.9408], ["P", 0.1139, 0.3905, 0.8517], ["O", 0.6273, 0.5721, 0.7541], ["P", 0.9791, 0.4952, 0.9283], ["O", 0.9665, 0.8162, 0.759], ["O", 0.0281, 0.9194, 0.697], ["O", 0.3855, 0.6793, 0.6486], ["O", 0.2076, 0.484, 0.7001], ["O", 0.5428, 0.8534, 0.6896], ["O", 0.8348, 0.6839, 0.9639], ["Hf", 0.145, 0.8753, 0.7278], ["O", 0.0264, 0.7504, 0.8558], ["O", 0.1528, 0.4914, 0.7543], ["O", 0.1097, 0.6496, 0.9209], ["O", 0.5019, 0.3034, 0.758], ["Hf", 0.5665, 0.7119, 0.768], ["O", 0.8123, 0.4291, 0.8515], ["O", 0.68, 0.6814, 0.9057], ["P", 0.2562, 0.2829, 0.9417], ["O", 0.166, 0.3245, 0.9647], ["O", 0.0346, 0.1617, 0.6919], ["O", 0.6872, 0.8318, 0.8604]]}, "definitions": "The barrier for holes is the channel's valence edge less the insulator's, and that for electrons is the insulator's conduction edge less the channel's. By our own rule, the glass's valence edge passes over one filled level for every 20 anions, which in oxides usually puts it 0.2 to 0.7 eV under the highest, and with nitrogen can put it further. Its conduction edge passes over up to as many empty levels that are spread over fewer than ten atoms.", "run_times": ["r²SCAN and HSE06 on the channel's crystal (8 atoms): 8 s on 16 vCPUs (Intel Xeon).", "melt, quench and vibrations of the glass with PET-MAD, 6 runs (99 atoms): 1,644 to 2,021 s each on 4 vCPUs (AMD EPYC).", "r²SCAN relaxation of the glass in the DFT code, 6 runs (99 atoms): 142 to 767 s each on 16 vCPUs (AMD EPYC, Intel Xeon).", "levels of the glass in the DFT code, once with HSE06 and twice with dielectric-dependent PBE0, 6 runs (99 atoms): 315 to 812 s each on 16 vCPUs (AMD EPYC, Intel Xeon).", "melt and quench of the insulator on the channel with PET-MAD, 10 runs (279 atoms): 966 to 2,751 s each on 16 vCPUs (AMD EPYC, Intel Xeon).", "r²SCAN relaxation of the stack in the DFT code, 10 runs (375 atoms): 264 to 653 s each on 16 vCPUs (AMD EPYC, Intel Xeon)."]}